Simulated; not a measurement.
{"formula": "YNbSi", "space_group": "P4/nmm", "property": "optical response and colour of a metal", "method": {"name": "r²SCAN", "program": "dft", "known_error": "In our tests on 21 metals, its reflectance near 633 nm missed the measured one by 4 percentage points in the median, but by 19 to 28 in copper, TiN and AuAl₂, and in an earlier test by 38 in VN."}, "notes": ["The spectrum is that of independent particles, without local fields or spin–orbit coupling. The free electrons' damping isn't calculated, but taken as 0.1 eV. The transitions between bands are smeared by 0.1 eV, and their lifetimes, which would smooth peaks and dips, are left out.", "A reflectance is a flat surface's at normal incidence, and the colour is that of its mirror reflection in daylight. They and ε are means over polarisations. The film is free-standing and has that mean ε, and the sunlight is AM1.5G. The sphere is far smaller than the wavelength, and a value for a range is a mean over photon energy.", "These are the figures of the magnetic order that is given, and can change much with that order. The plasma energy and colour can be far off if the moments are false.", "The lowest plasmon is taken as the first energy at which ε₁ rises through zero with an ε₂ under 2, or under 5 if that zero is sharp. The strongest peak of energy loss can lie far higher. Over 8 eV ε₁ often grazes zero, so the plasmon can be many eV wide, and another zero could have counted. Its energy hasn't been tested against measurement.", "The remaining notes are on the crystal's structure and ground state.", "r²SCAN can give a metal moments that are too large, or that the real one lacks, and can choose the wrong order."], "structure": {"origin_choice": 2, "cell": {"a": 3.997, "c": 7.833}, "sites": [["Y", "2c", 0.25, 0.25, 0.3532], ["Nb", "2a", 0.75, 0.25, 0], ["Si", "2c", 0.25, 0.25, 0.7641]], "relaxed_in": "r²SCAN", "starting_structure": "a calculated one from the Open Quantum Materials Database"}, "values": {"unscreened_plasma_energy_of_free_electrons_eV": 3.62, "least_unscreened_plasma_energy_over_polarisations_eV": 2.34, "polarisation_of_plasmon_and_onset": "across c", "lowest_plasmon_eV": 16.18, "interband_onset_eV": null, "reflectance_percent": {"450 nm": 55, "550 nm": 50, "633 nm": 48, "650 nm": 49}, "permittivity_at_633_nm": {"ε1": 7.5, "ε2": 19}, "interband_ε2": {"0.5 eV": 23, "0.75 eV": 19, "1 eV": 16, "1.25 eV": 18, "1.5 eV": 20, "2 eV": 19, "3 eV": 17, "5 eV": 7.6}, "colour_CIELAB": {"L*": 76, "a*": 0, "b*": -5, "C*": 5}, "sunlight_absorbed_by_an_opaque_piece_percent": 49, "daylight_through_a_10_nm_film_percent": 22, "width_of_hyperbolic_range_eV": 0.0, "absorption_of_a_small_sphere_in_water_um2_per_um3": {"400 to 700 nm": 12, "700 to 1350 nm": 5.0}, "mean_interband_ε2_from_800_to_2500_nm": 18}, "ground_state": {"method": "r²SCAN", "program": "dft", "energy_above_hull_meV_per_atom": 0, "magnetic_order": "ferromagnetic"}, "notes_on_the_results": {"notes": ["The free electrons' plasma energy is 3.62 eV (4.1 across c and 2.3 along c). The plasmon is given for light polarised across c, where the crystal conducts best. That polarisation's ε₁ first rises through zero at 0.93 eV, but with an ε₂ of 20 that is too damped to count as a plasmon. The lowest zero that is sharp, or has little loss, is the plasmon at 16.18 eV.", "Up to 8 eV, the mean ε₂ of the transitions between bands has local peaks of 23 at 2.6 eV and 8.7 at 7.2 eV. For light polarised across c, the ε₂ of the transitions between bands is already over 1 at 0.3 eV, the lowest energy that is looked at, so no onset is given. A clear window, in which it stays under 1 just above the plasmon, is looked for only where the plasmon lies under 5 eV.", "At 633 nm, depending on the polarisation, it reflects 47% across c and 50% along c, a contrast of 3 points.", "The absorption of a small sphere of it in water has no strong, clear peak between 0.5 and 5 eV, but rises to 58 μm² per μm³ by 5 eV. The sphere's plasmon needs ε₁ near −3.5 and a small ε₂.", "From 4.24 eV to 6.54 eV, ε₁ is negative for one polarisation and positive for another, and that is the widest of several such stretches. But to count as hyperbolic it has to be larger in size than ε₂ in both, and no such range is 0.05 eV wide. Within that stretch it comes nearest at 5.60 eV, where ε is −1.5 + 6.9i across c and 2.0 + 5.5i along c."]}, "run_times": {"this_property": ["r²SCAN single point with independent-particle optics (6 atoms, 784 k-points, 196-point k-mesh for the optics, 87 bands, k·p interpolation between the k-points, spin-polarised): 64 s on 4 vCPUs (AMD EPYC)."]}}